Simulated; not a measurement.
{"formula": "Fr2VI6", "space_group": "R-3m", "property": "optical response and colour of a metal", "method": {"name": "r²SCAN+U+rVV10 (U = 1 eV on V)", "program": "dft", "known_error": "In our tests on 21 metals, its reflectance near 633 nm missed the measured one by 4 percentage points in the median, but by 19 to 28 in copper, TiN and AuAl₂, and in an earlier test by 38 in VN."}, "notes": ["The spectrum is that of independent particles, without local fields or spin–orbit coupling. The free electrons' damping isn't calculated, but taken as 0.1 eV. The transitions between bands are smeared by 0.1 eV, and their lifetimes, which would smooth peaks and dips, are left out.", "A reflectance is a flat surface's at normal incidence, and the colour is that of its mirror reflection in daylight. They and ε are means over polarisations. The film is free-standing and has that mean ε, and the sunlight is AM1.5G. The sphere is far smaller than the wavelength, and a value for a range is a mean over photon energy. The dip is the lowest clear local minimum from 390 to 750 nm, and its place is only rough.", "These are the figures of the magnetic order that is given, and can change much with that order. The plasma energy and colour can be far off if the moments are false.", "The lowest plasmon is taken as the first energy at which ε₁ rises through zero with an ε₂ under 2, or under 5 if that zero is sharp. The strongest peak of energy loss can lie far higher.", "The remaining notes are on the crystal's structure and ground state.", "Nearly all the compounds of Fr from which the hull is built are copies of like elements' compounds, so a missing competing phase is likelier than usual.", "r²SCAN+U+rVV10 can choose the wrong magnetic order, or give one to a crystal that really has none.", "With a U, an order of the d orbitals can distort a crystal far more than it really does."], "caution": "The crystal's structure or ground state is in some doubt; see the notes after the results.", "values": {"unscreened_plasma_energy_of_free_electrons_eV": 1.43, "least_unscreened_plasma_energy_over_polarisations_eV": 1.38, "polarisation_of_plasmon_and_onset": "along c", "lowest_plasmon_eV": 0.88, "interband_onset_eV": null, "width_of_clear_window_above_plasmon_eV": 0.35, "reflectance_percent": {"450 nm": 16, "550 nm": 14, "633 nm": 10, "650 nm": 10}, "permittivity_at_633_nm": {"ε1": 3.7, "ε2": 0.65}, "dip_in_reflectance": {"wavelength_nm": 400, "reflectance_percent": 10}, "interband_ε2": {"0.5 eV": 3.0, "0.75 eV": 0.95, "1 eV": 0.35, "1.25 eV": 0.97, "1.5 eV": 0.99, "2 eV": 0.59, "3 eV": 1.8, "5 eV": 1.0}, "colour_CIELAB": {"L*": 44, "a*": -7, "b*": -6, "C*": 9}, "sunlight_absorbed_by_an_opaque_piece_percent": 84, "daylight_through_a_10_nm_film_percent": 89, "absorption_of_a_small_sphere_in_water_um2_per_um3": {"400 to 700 nm": 6.3, "700 to 1350 nm": 3.5}, "mean_interband_ε2_from_800_to_2500_nm": 1.0}, "structure": {"cell": {"a": 8.103, "c": 19.728}, "sites": [["Fr", "6c", 0, 0, 0.2494], ["V", "3a", 0, 0, 0], ["I", "18h", 0.162, 0.838, 0.0806]], "relaxed_in": "r²SCAN+U+rVV10 (U = 1 eV on V)", "starting_structure": "a guess, made by putting other elements into another crystal's structure, with its cell estimated from like compounds, by learned potentials and a fit to DFT's volumes"}, "ground_state": {"method": "r²SCAN+U+rVV10", "program": "dft", "energy_above_hull_meV_per_atom": 54, "magnetic_order": "ferromagnetic", "kind_of_order_is_decided_in_this_method": false}, "notes_on_the_results": {"notes": ["The free electrons' plasma energy is 1.43 eV (1.4 across c and 1.5 along c). The plasmon is given for light polarised along c, where the crystal conducts best. With the transitions between bands, the lowest plasmon lies at 0.88 eV, where that polarisation's ε₁ rises through zero and ε₂, with the free electrons' part, is 0.78. By axis, the lowest plasmons are: 0.85 eV across c and 0.88 eV along c.", "Up to 8 eV, the mean ε₂ of the transitions between bands has local peaks of 1.6 at 1.4 eV, 2.7 at 2.7 eV and 3.3 at 4.4 eV. For light polarised along c, the ε₂ of the transitions between bands is already over 1 at 0.3 eV, the lowest energy that is looked at, so no onset is given. But it falls under 1 higher up. Counting only energies below 5 eV, it stays there longest from 1.72 eV, and that stretch ends at 2.41 eV. It stays under 1 from the plasmon up to 1.23 eV, which is a clear window of 0.35 eV.", "Between 0.5 and 5 eV, a small sphere of it in water absorbs with its most prominent peak at 0.68 eV, where its cross-section for each volume is 35 μm² per μm³ and ε is −3.5 + 1.7i for the polarisation that absorbs most. The sphere's plasmon needs ε₁ near −3.5 and a small ε₂.", "The remaining notes are on the crystal's structure and ground state.", "The crystal's structure is within 0.1 Å of space group Fm-3m.", "The crystal's relaxation began in space group Fm-3m with 9 atoms in the primitive cell, and didn't keep that symmetry.", "The magnetic order is undecided, since the lowest states are too close to rank with confidence.", "The crystal comes out as a metal with its U, which suits insulators: a U favours moments, and an order of charges or orbitals that would open a gap can be missed.", "Spin–orbit coupling takes the ground state's density of states at the Fermi level from 1.20 to 0.90 per eV per atom. So large a change may come from a sharp peak, and is then unreliable."]}, "run_times": {"this_property": ["r²SCAN+U+rVV10 single point with independent-particle optics (9 atoms, 6×6×6 k-mesh, 103 empty bands, k·p interpolation between the k-points, spin-polarised): 96 min on 16 vCPUs (Intel Xeon)."]}}